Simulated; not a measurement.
{"formula": "CsS2IO8", "space_group": "C2/m", "property": "Bader charges", "method": {"name": "r²SCAN, with Bader's analysis of the density", "program": "our DFT code", "known_error": "In our tests on over 100 crystals, our DFT code's and VASP's mean charges of an element differed by 0.01 e in the median, and by about 0.3 e at most, in perchlorates, where our DFT code's match a calculation with all the electrons."}, "notes": ["Sites are numbered by element in the order of the structure's list, and are given only where an element's atoms differ by 0.05 e or more.", "A Bader charge is not an oxidation state: in a salt it's usually smaller, and in an alloy it also counts how the atoms share the space.", "Our own script averages the atoms' charges, and gives any maximum of the density on a bond between two like atoms of a non-metal or metalloid to those atoms.", "The values leave out spin–orbit coupling.", "The remaining notes are on the crystal's structure and ground state.", "The gap in r²SCAN is typically 20 to 30% too narrow, by our tests."], "structure": {"cell": {"a": 10.253, "b": 5.247, "c": 9.277, "beta": 114.6}, "sites": [["Cs", "2a", 0, 0, 0], ["S", "4i", 0.405, 0, 0.261], ["I", "2c", 0, 0, 0.5], ["O", "4i", 0.2916, 0, 0.3137], ["O", "4i", 0.3647, 0, 0.0921], ["O", "8j", 0.0064, 0.2709, 0.33]], "relaxed_in": "r²SCAN", "starting_structure": "a calculated one from the Alexandria database"}, "values": {"mean_charges_e": {"Cs": 0.94, "S": 4.0, "I": 1.74, "O": -1.33}, "charges_of_unlike_sites_e": {"O1": -1.4, "O2": -1.39, "O3": -1.27}, "mean_basin_volumes_Å3": {"Cs": 36.0, "S": 3.8, "I": 26.0, "O": 17.2}}, "ground_state": {"method": "r²SCAN", "program": "our DFT code", "energy_above_hull_meV_per_atom": 0, "magnetic_order": "none"}, "notes_on_the_results": {"notes": ["The basins leave out 9% of the cell, where the density is under 0.001 electrons per bohr³."]}, "run_times": {"this_property": ["Our DFT code, r²SCAN single point with Bader charges (12 atoms, 192 k-points): 21 s on 4 vCPUs (AMD EPYC)."]}}